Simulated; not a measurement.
{"formula": "LaPdAlSi2", "space_group": "I-4m2", "property": "optical response and colour of a metal", "method": {"name": "r²SCAN", "program": "dft", "known_error": "In our tests on 21 metals, its reflectance near 633 nm missed the measured one by 4 percentage points in the median, but by 19 to 28 in copper, TiN and AuAl₂, and in an earlier test by 38 in VN."}, "notes": ["The spectrum is that of independent particles, without local fields or spin–orbit coupling. The free electrons' damping isn't calculated, but taken as 0.1 eV. The transitions between bands are smeared by 0.1 eV, and their lifetimes, which would smooth peaks and dips, are left out.", "A reflectance is a flat surface's at normal incidence, and the colour is that of its mirror reflection in daylight. They and ε are means over polarisations. The film is free-standing and has that mean ε, and the sunlight is AM1.5G. The sphere is far smaller than the wavelength, and a value for a range is a mean over photon energy. The dip is the lowest clear local minimum from 390 to 750 nm, and its place is only rough.", "r²SCAN misplaces the f levels of La, so the transitions from or to them are unreliable.", "The lowest plasmon is taken as the first energy at which ε₁ rises through zero with an ε₂ under 2, or under 5 if that zero is sharp. The strongest peak of energy loss can lie far higher. Over 8 eV ε₁ often grazes zero, so the plasmon can be many eV wide, and another zero could have counted. Its energy hasn't been tested against measurement."], "values": {"unscreened_plasma_energy_of_free_electrons_eV": 2.69, "least_unscreened_plasma_energy_over_polarisations_eV": 2.57, "polarisation_of_plasmon_and_onset": "none, as they are those of the mean ε", "lowest_plasmon_eV": 15.3, "interband_onset_eV": null, "reflectance_percent": {"450 nm": 52, "550 nm": 46, "633 nm": 48, "650 nm": 49}, "permittivity_at_633_nm": {"ε1": 3.6, "ε2": 17}, "dip_in_reflectance": {"wavelength_nm": 570, "reflectance_percent": 45}, "interband_ε2": {"0.5 eV": 72, "0.75 eV": 32, "1 eV": 36, "1.25 eV": 21, "1.5 eV": 23, "2 eV": 17, "3 eV": 17, "5 eV": 9.5}, "colour_CIELAB": {"L*": 74, "a*": 0, "b*": -5, "C*": 5}, "sunlight_absorbed_by_an_opaque_piece_percent": 46, "daylight_through_a_10_nm_film_percent": 25, "width_of_hyperbolic_range_eV": 0.0, "absorption_of_a_small_sphere_in_water_um2_per_um3": {"400 to 700 nm": 12, "700 to 1350 nm": 5.5}, "mean_interband_ε2_from_800_to_2500_nm": 33}, "structure": {"cell": {"a": 4.186, "c": 10.477}, "sites": [["La", "2a", 0, 0, 0], ["Pd", "2c", 0, 0.5, 0.25], ["Al", "2d", 0, 0.5, 0.75], ["Si", "4e", 0, 0, 0.3852]], "relaxed_in": "r²SCAN", "starting_structure": "a calculated one from the Alexandria database"}, "ground_state": {"method": "r²SCAN", "program": "dft", "energy_above_hull_meV_per_atom": 16, "magnetic_order": "none"}, "notes_on_the_results": {"notes": ["The free electrons' plasma energy is 2.69 eV (2.8 across c and 2.6 along c). The mean ε₁ first rises through zero at 0.80 eV, but with an ε₂ of 31 that is too damped to count as a plasmon. The lowest zero that is sharp, or has little loss, is the plasmon at 15.30 eV.", "Up to 8 eV, the mean ε₂ of the transitions between bands has local peaks of 23 at 2.5 eV and 11 at 5.2 eV. It is already over 1 at 0.3 eV, the lowest energy that is looked at, so no onset is given. A clear window, in which it stays under 1 just above the plasmon, is looked for only where the plasmon lies under 5 eV.", "At 633 nm, depending on the polarisation, it reflects 45% across c and 53% along c, a contrast of 8 points.", "Between 0.5 and 5 eV, a small sphere of it in water absorbs with its most prominent peak at 4.40 eV, where its cross-section for each volume is 52 μm² per μm³ and ε is −1.4 + 8.5i for the polarisation that absorbs most. The sphere's plasmon needs ε₁ near −3.5 and a small ε₂.", "From 2.54 eV to 3.13 eV, ε₁ is negative for one polarisation and positive for another, and that is the widest of several such stretches. But to count as hyperbolic it has to be larger in size than ε₂ in both, and no such range is 0.05 eV wide. Within that stretch it comes nearest at 2.84 eV, where ε is 2.0 + 18i across c and −2.2 + 17i along c."]}, "run_times": {"this_property": ["r²SCAN single point with independent-particle optics (5 atoms, 864 k-points, 45 empty bands, k·p interpolation between the k-points): 4.8 min on 4 vCPUs (AMD EPYC)."]}}